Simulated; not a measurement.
{"formula": "Ag2PdO2", "space_group": "Immm", "property": "an insulator's gap by self-consistent GW, the same whatever the starting functional", "method": {"name": "QSGW, starting from the crystal as relaxed in r²SCAN", "program": "VASP 6.6.1; our DFT code", "as_run": ["QSGW, by VASP on top of our DFT code's G₀W₀, on the structure that r²SCAN relaxed in our DFT code, without spin–orbit coupling or phonons. Starting from HSE06, the levels and orbitals are iterated in both G and the screening."], "by_quantity": ["band gap, least direct gap: QSGW"], "in_general": "Quasiparticle self-consistent GW iterates the levels and orbitals until they reproduce themselves, so it doesn't depend on the starting functional. Its screening lacks the attraction between electrons and holes and is too weak, so its gaps were 0.55 eV wider than measured ones on average over 154 crystals (Großmann and colleagues, 2025). Spin–orbit coupling and phonons, which both narrow gaps, are left out. Our DFT code calculates the first step and VASP the further cycles. Our own scripts extrapolate the first step in plane waves and k-points, add the cycles' change, corrected for their coarse mesh, and interpolate onto denser bands."}, "notes": ["QSGW, by VASP on top of our DFT code's G₀W₀, on the structure that r²SCAN relaxed in our DFT code, without spin–orbit coupling or phonons. Starting from HSE06, the levels and orbitals are iterated in both G and the screening."], "structure": {"cell": {"a": 3.01, "b": 4.554, "c": 9.938}, "sites": [["Ag", "4i", 0, 0, 0.3576], ["Pd", "2a", 0, 0, 0], ["O", "4j", 0.5, 0, 0.1392]], "relaxed_in": "r²SCAN", "starting_structure": "a measured one from the Crystallography Open Database"}, "values": {"band_gap_by_QSGW_in_eV": 1.64, "least_direct_gap_by_QSGW_in_eV": 2.56}, "notes_on_the_results": {"notes": ["Band gap by QSGW: 1.64 eV, indirect, from the zone-boundary point k = (0.5, 0.5, 0.5) to Γ. The least direct gap is 2.56 eV, at Γ. Here k is in the reciprocal axes of the conventional cell.", "Between the two edge states HSE06 gives a gap of 1.11 eV, one step of GW from it gives 1.32 and QSGW gives 1.64."], "on_the_method": {"caveats": ["The numerical error is about ±0.11 eV, its largest part from the cycles' basis."], "uncertainty_of_the_calculation": {"band gap": "0.11 eV"}}}, "run_times": {"this_calculation": ["Our DFT code, G₀W₀@HSE06 quasiparticle energies with their ground state, 5 runs (5 atoms): from 39 s (9 k-points, 362 bands, 165 eV screening cutoff) to 5.1 min (9 k-points, 1,271 bands, 400 eV screening cutoff) on 16 vCPUs, summing to 14 min.", "Our DFT code, G₀W₀@HSE06 quasiparticle energies with their ground state (5 atoms, 9 k-points, 189 bands, 100 eV screening cutoff): 29 s on 4 vCPUs (AMD EPYC).", "Our DFT code, r²SCAN single point with band energies, 2 runs (5 atoms, 320 k-points): 3 s (bands at 8 k-points) and 5 s (bands at 69 k-points) on 4 vCPUs (AMD EPYC)."]}}